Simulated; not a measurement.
{"formula": "CaPd2P2", "space_group": "I4/mmm", "property": "dilute substitutional solute", "of": {"solute": "Fe"}, "method": {"name": "r²SCAN supercell, relaxed in a fixed cell and corrected for its strain", "program": "dft", "known_error": "In pure non-magnetic metals, plain r²SCAN missed 22 measured heats of solution by 0.13 eV on average and up to 0.5, 32 changes of volume by 0.6 Å³ and up to 3.8, with transition metals' the worst, and 18 bindings with a vacancy by 0.07 eV and up to 0.2, and all three heats at saturation were 0.3 to 0.7 eV too high; no compound was checked."}, "notes": ["One atom of Fe took the place of one of Pd or P or Ca in a supercell of 50 atoms that repeats every 9.3 Å, and the atoms were relaxed in the fixed cell. Each of three unlike sites was calculated."], "caution": "Some of these results are doubtful; see the notes after them.", "values": {"replaces": "Pd", "heat_of_solution_from_its_element_eV": -0.1, "chemical_potential_of_the_replaced_atom_for_that_heat_from_its_element_eV": -0.71, "heat_of_solution_at_saturation_eV": 0.41, "change_of_volume_Å3_per_solute_atom": -3.8, "solute_moment_μB": 2.4}, "structure": {"cell": {"a": 4.143, "c": 9.705}, "sites": [["Ca", "2a", 0, 0, 0], ["Pd", "4d", 0, 0.5, 0.25], ["P", "4e", 0, 0, 0.3884]], "relaxed_in": "r²SCAN", "starting_structure": "a calculated one from the Materials Project"}, "ground_state": {"method": "r²SCAN", "program": "dft", "energy_above_hull_meV_per_atom": 0, "magnetic_order": "none"}, "notes_on_the_results": {"notes": ["Its heat of solution on Pd is −0.10 eV, counted from ferromagnetic bcc Fe (space group Im-3m), so dissolving it gives off heat. That is for the growth of the host that favours the solute most, with a chemical potential, counted from the element at 0 K, of −0.71 eV for Pd, in equilibrium with solid PdP₂ from the Materials Project and solid Ca₂Pd₃P₃ (structure by analogy). The heat would be 1.51 eV on P and 1.55 eV on Ca, in the growth that favours each. So those differences needn't be site preferences. The Fe prefers the site of Pd to that of P by 1.68 eV where the host is grown poorest in Pd, and the site of Pd to that of P by 1.47 eV where it is poorest in P or Ca. At saturation the heat on Pd is 0.41 eV, with chemical potentials, counted from the elements at 0 K, of −0.44 eV for Fe and −0.64 eV for Pd, in equilibrium with solid Ca₂Pd₃P₃ (structure by analogy) and solid FeP from the Materials Project. That heat depends on how stable solid Ca₂Pd₃P₃ really is, for which only a predicted structure was used. The higher the heat at saturation, the less dissolves. r²SCAN puts the magnetic metal Fe too low in energy beside many of its compounds, so a heat that is counted from it may be some tenths of an eV too high, above all where the solute loses its moment.", "With the Fe on Pd, relaxing moves the nearest atoms: 4 P by 0.13 Å inwards; 4 Pd by 0.01 Å inwards. The Fe stays on the site, and as nearest neighbours has 4 P at 2.34 Å and 4 Pd at 2.92 Å. By the cell's stress and the host's bulk modulus, each atom of Fe would shrink the crystal by 3.8 Å³, or 23% of a mean atom's volume. The Fe has a moment of 2.44 μB. A real solute's may fluctuate or be screened, which this calculation can't show, and its size and heat depend on it. The cell has a net moment of 2.70 μB, along the solute's.", "On P the Fe would change the volume by +3.3 Å³, has a moment of 2.93 μB, and has 1 P at 2.18 Å and 4 Pd at 2.55 Å. On Ca it would change the volume by −2.1 Å³, ends 1.26 Å off the site, has a moment of 2.74 μB, and has 4 P at 2.43 Å and 2 Pd at 2.71 Å.", "No site between the atoms was calculated. Each cell was relaxed again after the Fe had been pushed 0.3 Å off its place, so that no symmetry could hold it. That lowered the cell's energy by 0.35 eV for the lone Fe on Ca, and the results above are for that form. A lower form may still have been missed. Zero-point motion and the entropy of vibrations are left out.", "The remaining notes are on the crystal's structure and ground state.", "Learned potentials relaxed some other structures of this formula and put them higher, and DFT didn't calculate them, so one may still be lower."]}, "run_times": {"this_property": ["Choice of a supercell: 3 s on 16 vCPUs (AMD EPYC).", "r²SCAN single point, 11 runs: from 20 s (5 atoms, 2,000 k-points) to 9.6 min (50 atoms, 200 k-points, spin-polarised) on 16 vCPUs (AMD EPYC), summing to 41 min.", "r²SCAN relaxation in a fixed cell, 13 runs (50 atoms, 3×3×3 k-mesh): from 38 s (4 steps) to 6.9 min (spin-polarised, 10 steps) on 16 vCPUs (AMD EPYC), summing to 25 min.", "Together these used 18 vCPU-hours.", "Its runs, timed or not, include those on the perfect crystal, but not any shared ones behind its elements' energies and its competing phases."]}}